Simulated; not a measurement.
{"formula": "Ti2GeSi3", "space_group": "C222_1", "property": "electric field gradients and quadrupole couplings", "method": {"name": "r²SCAN", "program": "dft", "known_error": "In our tests on 74 crystals, 83 quadrupole couplings of various elements lay typically 10% from the measured ones, and within 25% four times in five, though small ones can be far off."}, "notes": ["The gradients are for atoms at rest. Vzz is the tensor's principal value of largest size. A coupling is the size of eQVzz/h, for the isotope's tabulated quadrupole moment Q (Stone, IAEA, INDC(NDS)-0833, 2021). A site's number counts its element's sites in the structure's order."], "caution": "Some of these results are doubtful; see the notes after them.", "structure": {"cell": {"a": 4.843, "b": 8.335, "c": 8.581}, "sites": [["Ti", "4a", 0.2472, 0, 0], ["Ti", "4b", 0, 0.751, 0.25], ["Ge", "4b", 0, 0.4146, 0.25], ["Si", "4b", 0, 0.0873, 0.25], ["Si", "8c", 0.244, 0.1638, 0.4968]], "relaxed_in": "r²SCAN", "starting_structure": "an ordered model of a disordered alloy, made by putting other elements into a structure from the Materials Project or the Crystallography Open Database and relaxing it with the learned potential PET-OMat"}, "values": {"sites": {"Ti1": {"Vzz_1e21_V_per_m2": 1.28, "asymmetry": 0.42, "Vzz_axis": "towards a neighbouring Si", "isotope": "49Ti", "quadrupole_coupling_size_MHz": 7.62, "highest_NQR_line_MHz": 1.6}, "Ti2": {"Vzz_1e21_V_per_m2": 1.61, "asymmetry": 0.78, "Vzz_axis": "along b (along its bonds to Ge and Si)", "isotope": "49Ti", "quadrupole_coupling_size_MHz": 9.59, "highest_NQR_line_MHz": 1.92}, "Ge": {"Vzz_1e21_V_per_m2": -9.05, "asymmetry": 0.23, "isotope": "73Ge", "quadrupole_coupling_size_MHz": 42.9, "highest_NQR_line_MHz": 7.11}, "Si1": {"Vzz_1e21_V_per_m2": -3.47, "asymmetry": 0.08}, "Si2": {"Vzz_1e21_V_per_m2": -3.54, "asymmetry": 0.39}}}, "ground_state": {"method": "r²SCAN", "program": "dft", "energy_above_hull_meV_per_atom": 65, "magnetic_order": "none"}, "notes_on_the_results": {"notes": ["At Ge, Si1 and Si2, a coarser mesh of k-points may change the gradient by up to a quarter, or by 0.04 × 10²¹ V/m² where it is small."]}, "run_times": {"this_property": ["r²SCAN single point with electric field gradients (12 atoms, 1,080 k-points): 15 s on 16 vCPUs (AMD EPYC).", "r²SCAN single point with electric field gradients (12 atoms, 500 k-points): 16 s on 4 vCPUs (AMD EPYC).", "Together these used 5.1 vCPU-minutes."]}}